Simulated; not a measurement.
{"formula": "PbBi2RuO8", "space_group": "P2/m", "property": "band gap", "method": {"name": "HSE06, without phonons or spin–orbit coupling, but for the values that name the coupling", "program": "dft", "known_error": "In our tests HSE06 closed several narrow gaps, of up to 0.3 eV, and an optical one of 0.75 eV. A zero can also be false where the real crystal has a lower symmetry."}, "notes": ["The calculation keeps the crystal's symmetry, so it could miss a gap that needs orbitals or charges to order, or atoms to pair."], "caution": "The crystal's structure or ground state is in some doubt; see the notes after the results.", "structure": {"cell": {"a": 5.054, "b": 6.63, "c": 5.166, "beta": 91.21}, "sites": [["Pb", "1a", 0, 0, 0], ["Bi", "2l", 0.5, 0.2528, 0.5], ["Ru", "1b", 0, 0.5, 0], ["O", "2m", 0.3375, 0, 0.7063], ["O", "2n", 0.2872, 0.5, 0.8105], ["O", "4o", 0.1488, 0.2689, 0.2075]], "relaxed_in": "r²SCAN", "starting_structure": "a calculated one from the Alexandria database"}, "values": {"band_gap_eV": 0.0, "band_gap_with_spin_orbit_eV": 0.0}, "ground_state": {"method": "r²SCAN", "program": "dft", "energy_above_hull_meV_per_atom": 77, "band_gap_eV": 0.0, "band_gap_with_spin_orbit_eV": 0.0, "magnetic_order": "none"}, "notes_on_the_results": {"notes": ["The bands touch, cross or nearly do, so any gap is under 0.05 eV.", "The band edges aren't followed once the gap has closed, so how far the bands overlap or have crossed is unknown.", "When HSE06 is made self-consistent with spin–orbit coupling, any gap is still under 0.05 eV.", "The remaining notes are on the crystal's structure and ground state.", "The ground state's bands, in r²SCAN, touch or overlap only slightly, and that functional can close a real gap."]}, "run_times": {"this_property": ["HSE06 single point with band energies (12 atoms, 108 k-points, bands at 8 k-points): 63 s on 16 vCPUs (Intel Xeon).", "HSE06 single point (12 atoms, 108 k-points): 33 s on 16 vCPUs (Intel Xeon).", "HSE06+SOC single point with band energies (12 atoms, 108 k-points, bands at 2 k-points): 4.1 min on 32 vCPUs (Intel Xeon).", "Together these used 2.6 vCPU-hours."]}}